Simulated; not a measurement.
{"material": "amorphous SiO₂/largely crystalline HfO₂ with an oxide layer of 75% Ce and 25% Nb", "family": "dipole layers between amorphous silica and largely crystalline hafnia", "design": {"dopant": "Nb", "codopant": "Ce", "share": 75}, "added_cations_1e14_per_cm2": {"Ce": 5.44, "Nb": 1.81}, "method": "Learned potentials made this structure. NEP89 quenched the two films, and PET-MAD relaxed them, and then, with every mass set to 25 u, melted the middle of the stack at 5000 K, held it at 3200 K for 4.5 ps, cooled it to 1400 K in 9 ps and then to 100 K, and relaxed it. r²SCAN at 500 eV (PAW, Γ point, dipole correction) then relaxed it for up to 12 steps, towards 0.12 eV/Å. Atoms tagged 0 stayed where the potentials put them, and those tagged 2 moved as one body. The undoped stacks' and crystalline oxides' values were calculated beforehand in the DFT code, with the same PAW files. A threshold shift is the vacuum step of a blank, which is the same stack with a layer of HfO₂, less this stack's.", "check_against_measurements": "This method missed its check: for six elements, differences between mean shifts were 0.32 V off, where 0.25 was allowed and predicting no change gives 0.44. That supports a large change's direction, and not its size. The other quantities are unchecked. No measured shift was compared for Ce. No measured shift was compared for Nb.", "limits": "There is no silicon channel, gate metal or fixed charge, and the layer was put at the interface by hand. The potentials have no explicit long-range electrostatics. PET-MAD's energies favour large dipoles more than r²SCAN's do, so it probably exaggerates differences between layers. The slab's free faces can set its gap. The melt's height is fixed by an assumed volume for each oxide, which the added thickness mostly repeats.", "note": "This is one small glass. Its step scatters from glass to glass by 0.6 to 1.2 V, depending on the layer, so only the mean of many is a prediction. A state's shares are as the DFT code divides it among the atoms, and another division would give other shares.", "zero_of_the_shifts": "The blank only adds HfO₂ to HfO₂, which should shift nothing, yet its vacuum step lies 0.26 ± 0.05 V from that of the stack with no layer, for an unknown cause. So the zero of these shifts is unsure by about that much, and those from the blank were mostly more negative than the measured ones.", "threshold_shift_of_all_cells_V": {"mean": -0.548, "standard_error": 0.058, "cells": 121, "mean_from_the_stack_with_no_layer": -0.285}, "r2SCAN": {"vacuum_step_hafnia_less_silica_eV": -1.142, "slab_gap_eV": 0.841, "highest_filled_state_shares": {"O": 0.93, "Si": 0.07, "Hf": 0.0, "Ce": 0.0, "Nb": 0.0}, "lowest_empty_state_shares": {"O": 0.04, "Si": 0.0, "Hf": 0.0, "Ce": 0.96, "Nb": 0.0}, "threshold_shift_V": -0.548, "largest_force_left_eV_per_angstrom": 0.099, "dopants": {"Ce": {"effective_coordination_number": 5.65, "oxygen_bond_angstrom": 2.28, "share_of_its_oxygens_on_Si": 0.26, "share_of_its_oxygens_on_Hf": 0.58}, "Nb": {"effective_coordination_number": 4.74, "oxygen_bond_angstrom": 1.92, "share_of_its_oxygens_on_Si": 0.0, "share_of_its_oxygens_on_Hf": 0.44}}, "Si_O_Si_bridges": 43, "oxygens_on_one_Si": 9, "O_O_bonds": 0}, "structure_from_the_learned_potentials": {"cell_angstrom": [10.5, 10.5, 30.0], "elements": "O O O O O O O O O Si O O Si Si O Si Si Si O O O O O O O Si O O O O O Si O O O O O O O O O O Si Si Si O Si O O O Si O O O Si Si O O Si Si Si O Si O Si Si O O Si O Si Si O Hf O O O O O O O Hf Hf O O O Hf Hf O Hf O O O Hf Hf O Hf O O O Hf O O O O O O Hf O O O O Hf O O Hf O Hf Hf O O O O Hf O Hf O O O O O Hf O Hf Hf O Hf Hf O Hf O Hf O O O Ce O Nb O O Nb O O O Ce Ce O Ce Ce Ce O O O O O O O O O", "tags": "1001000100101011101011011101100011011110001100100000001011101111101100002221211212211121211222111111121212112122211111221221121112222212212221221111111111111111111111111", "positions_angstrom": [[0.737, 1.374, 10.365], [7.977, 2.748, 7.125], [0.426, 9.484, 7.708], [1.092, 9.124, 11.704], [2.584, 2.646, 5.998], [4.185, 0.449, 6.459], [9.515, 9.741, 5.521], [1.906, 4.686, 12.63], [2.039, 4.202, 8.024], [7.746, 1.691, 8.321], [9.732, 0.368, 12.216], [6.371, 1.012, 7.864], [2.241, 1.589, 9.708], [0.568, 9.525, 6.081], [5.417, 7.587, 13.178], [5.26, 4.815, 9.95], [1.754, 5.985, 11.72], [9.56, 9.828, 8.495], [5.517, 0.585, 10.44], [1.297, 8.131, 5.584], [8.612, 6.199, 10.363], [2.988, 2.795, 10.254], [8.597, 4.931, 5.884], [9.001, 8.248, 12.149], [7.515, 2.139, 9.861], [0.929, 3.914, 13.668], [0.085, 3.268, 6.496], [8.426, 5.732, 12.928], [4.812, 8.445, 10.732], [8.351, 9.051, 7.74], [9.152, 0.88, 8.325], [5.559, 10.349, 7.117], [1.952, 3.04, 14.544], [5.189, 5.6, 17.386], [2.138, 6.81, 7.76], [1.822, 0.942, 12.613], [9.637, 9.359, 9.995], [5.343, 3.362, 10.694], [0.285, 6.549, 12.033], [9.245, 4.48, 8.468], [2.243, 1.184, 8.15], [7.773, 6.522, 7.835], [9.165, 6.624, 11.849], [2.41, 10.058, 11.931], [9.147, 3.828, 6.959], [1.614, 5.299, 5.701], [6.24, 7.964, 14.595], [8.038, 7.598, 5.498], [1.598, 0.23, 5.748], [6.657, 4.666, 9.095], [1.607, 3.85, 6.506], [4.051, 5.562, 9.018], [10.165, 6.702, 6.864], [6.602, 9.758, 5.977], [6.232, 2.019, 10.882], [1.216, 6.734, 6.424], [0.041, 4.834, 14.635], [3.46, 9.528, 12.976], [4.718, 9.806, 9.9], [2.69, 1.112, 6.581], [4.692, 7.215, 11.785], [1.683, 5.754, 10.143], [9.976, 9.383, 11.554], [3.069, 10.384, 10.35], [0.401, 1.506, 11.969], [8.066, 5.465, 9.015], [5.38, 5.906, 11.161], [6.683, 1.848, 12.428], [8.619, 6.443, 6.462], [5.19, 9.317, 8.349], [2.451, 5.576, 8.772], [8.099, 9.102, 6.128], [5.388, 3.821, 22.684], [3.919, 7.322, 24.072], [2.623, 2.075, 24.447], [10.46, 8.794, 17.252], [5.065, 9.071, 24.497], [6.976, 6.643, 15.134], [1.045, 0.497, 19.199], [7.918, 3.823, 22.494], [4.967, 8.418, 15.52], [6.505, 5.571, 22.975], [1.254, 2.074, 22.972], [5.697, 3.224, 18.57], [8.986, 5.543, 17.014], [8.518, 3.477, 18.943], [1.256, 9.073, 22.97], [2.068, 5.507, 19.376], [10.316, 2.071, 24.498], [4.639, 0.416, 20.641], [7.65, 8.822, 17.275], [2.624, 9.076, 24.444], [2.622, 5.578, 24.446], [3.918, 0.321, 24.074], [9.694, 3.932, 20.506], [10.104, 2.042, 21.05], [4.713, 3.72, 20.359], [6.173, 7.509, 19.101], [5.879, 2.077, 20.985], [5.633, 0.366, 18.8], [8.924, 9.116, 15.861], [2.668, 7.323, 22.487], [0.731, 9.003, 20.867], [5.063, 5.571, 24.497], [3.36, 1.942, 20.291], [7.873, 5.574, 24.451], [2.174, 9.964, 15.549], [7.185, 9.454, 19.047], [0.138, 3.824, 22.685], [3.278, 3.953, 18.78], [0.139, 7.324, 22.684], [10.317, 9.073, 24.497], [9.169, 7.323, 24.077], [8.67, 0.526, 18.895], [3.703, 5.596, 20.673], [8.536, 5.368, 14.892], [8.732, 8.877, 20.244], [4.569, 7.499, 20.286], [3.917, 3.821, 24.075], [7.919, 0.323, 22.493], [5.997, 9.234, 20.903], [7.875, 2.075, 24.452], [7.92, 7.322, 22.493], [2.034, 2.218, 18.662], [0.724, 5.59, 20.971], [6.506, 2.073, 22.977], [3.546, 9.294, 20.045], [3.387, 1.047, 17.593], [6.196, 5.173, 20.588], [2.668, 0.324, 22.488], [5.39, 0.323, 22.685], [9.171, 0.322, 24.076], [0.14, 0.323, 22.681], [1.254, 5.575, 22.971], [0.234, 6.667, 16.81], [5.065, 2.072, 24.502], [6.506, 9.073, 22.974], [9.966, 0.166, 20.396], [5.392, 7.322, 22.684], [9.168, 3.822, 24.079], [7.874, 9.076, 24.45], [9.968, 7.34, 20.597], [2.666, 3.823, 22.491], [10.316, 5.573, 24.5], [2.084, 7.626, 16.47], [2.803, 1.33, 15.28], [5.163, 1.168, 15.407], [3.658, 4.993, 16.606], [0.523, 6.986, 18.878], [0.834, 2.112, 16.985], [5.316, 1.792, 17.377], [7.279, 9.234, 14.489], [8.753, 5.806, 20.131], [3.163, 7.192, 18.833], [1.964, 9.05, 18.254], [7.137, 5.442, 18.596], [4.119, 3.2, 16.335], [7.188, 1.403, 14.472], [9.232, 2.206, 17.24], [3.134, 8.038, 14.67], [8.036, 3.372, 15.118], [0.766, 3.726, 19.303], [3.559, 5.824, 14.989], [7.1, 1.604, 16.877], [3.07, 6.936, 12.093], [0.024, 2.874, 12.714], [1.785, 5.271, 17.25], [9.1, 0.607, 15.508], [9.712, 7.353, 15.191]]}, "structure_after_r2SCAN": {"cell_angstrom": [10.5, 10.5, 30.0], "elements": "O O O O O O O O O Si O O Si Si O Si Si Si O O O O O O O Si O O O O O Si O O O O O O O O O O Si Si Si O Si O O O Si O O O Si Si O O Si Si Si O Si O Si Si O O Si O Si Si O Hf O O O O O O O Hf Hf O O O Hf Hf O Hf O O O Hf Hf O Hf O O O Hf O O O O O O Hf O O O O Hf O O Hf O Hf Hf O O O O Hf O Hf O O O O O Hf O Hf Hf O Hf Hf O Hf O Hf O O O Ce O Nb O O Nb O O O Ce Ce O Ce Ce Ce O O O O O O O O O", "tags": "1001000100101011101011011101100011011110001100100000001011101111101100002221211212211121211222111111121212112122211111221221121112222212212221221111111111111111111111111", "positions_angstrom": [[0.654, 1.248, 10.324], [7.977, 2.748, 7.125], [0.426, 9.484, 7.708], [1.038, 9.024, 11.679], [2.584, 2.646, 5.998], [4.185, 0.449, 6.459], [9.515, 9.741, 5.521], [1.842, 4.614, 12.657], [2.039, 4.202, 8.024], [7.746, 1.691, 8.321], [9.658, 0.272, 12.2], [6.371, 1.012, 7.864], [2.17, 1.53, 9.718], [0.568, 9.525, 6.081], [5.288, 7.473, 13.13], [5.251, 4.779, 9.907], [1.698, 5.868, 11.695], [9.56, 9.828, 8.495], [5.448, 0.539, 10.394], [1.297, 8.131, 5.584], [8.624, 6.23, 10.32], [2.831, 2.711, 10.406], [8.597, 4.931, 5.884], [8.965, 8.153, 12.17], [7.487, 2.112, 9.865], [0.943, 3.733, 13.681], [0.085, 3.268, 6.496], [8.431, 5.486, 12.767], [4.756, 8.38, 10.698], [8.351, 9.051, 7.74], [9.152, 0.88, 8.325], [5.559, 10.349, 7.117], [2.005, 2.878, 14.524], [5.021, 5.051, 17.178], [2.138, 6.81, 7.76], [1.733, 0.825, 12.588], [9.584, 9.292, 9.98], [5.241, 3.284, 10.544], [0.266, 6.49, 12.032], [9.245, 4.48, 8.468], [2.243, 1.184, 8.15], [7.773, 6.522, 7.835], [9.151, 6.537, 11.831], [2.353, 9.955, 11.905], [9.147, 3.828, 6.959], [1.614, 5.299, 5.701], [6.126, 7.622, 14.57], [8.038, 7.598, 5.498], [1.598, 0.23, 5.748], [6.657, 4.666, 9.095], [1.607, 3.85, 6.506], [4.051, 5.562, 9.018], [10.165, 6.702, 6.864], [6.602, 9.758, 5.977], [6.158, 1.974, 10.818], [1.216, 6.734, 6.424], [-0.018, 4.582, 14.675], [3.376, 9.478, 12.997], [4.662, 9.754, 9.878], [2.69, 1.112, 6.581], [4.639, 7.121, 11.711], [1.634, 5.659, 10.122], [9.921, 9.287, 11.536], [3.014, 10.304, 10.339], [0.33, 1.402, 11.926], [8.066, 5.465, 9.015], [5.384, 5.826, 11.147], [6.554, 1.777, 12.367], [8.619, 6.443, 6.462], [5.19, 9.317, 8.349], [2.451, 5.576, 8.772], [8.099, 9.102, 6.128], [5.108, 3.218, 22.39], [3.638, 6.719, 23.777], [2.343, 1.472, 24.152], [10.363, 8.302, 17.046], [4.785, 8.468, 24.203], [6.776, 6.194, 14.916], [0.907, -0.105, 18.82], [7.638, 3.22, 22.2], [4.874, 8.008, 15.534], [6.225, 4.968, 22.68], [0.974, 1.471, 22.677], [5.583, 2.72, 18.359], [8.766, 5.033, 16.78], [8.358, 2.877, 18.709], [0.975, 8.47, 22.675], [1.927, 4.949, 19.033], [10.036, 1.468, 24.204], [4.455, -0.159, 20.341], [7.539, 8.223, 17.074], [2.344, 8.473, 24.15], [2.342, 4.974, 24.151], [3.638, -0.282, 23.78], [9.594, 3.357, 20.202], [10.218, 1.461, 20.678], [4.524, 3.161, 20.116], [6.028, 6.931, 18.829], [5.682, 1.489, 20.687], [5.538, -0.173, 18.524], [8.839, 8.666, 15.738], [2.388, 6.72, 22.192], [0.584, 8.4, 20.553], [4.783, 4.968, 24.202], [3.171, 1.378, 20.063], [7.593, 4.971, 24.156], [2.259, 9.488, 15.623], [7.034, 8.872, 18.824], [-0.142, 3.221, 22.39], [3.128, 3.371, 18.499], [-0.141, 6.721, 22.39], [10.037, 8.47, 24.203], [8.889, 6.72, 23.782], [8.553, -0.043, 18.618], [3.494, 5.033, 20.386], [8.329, 4.962, 14.684], [8.589, 8.293, 19.984], [4.403, 6.908, 19.97], [3.637, 3.218, 23.78], [7.638, -0.28, 22.198], [5.787, 8.642, 20.608], [7.595, 1.472, 24.157], [7.64, 6.719, 22.198], [1.899, 1.667, 18.434], [0.571, 4.976, 20.645], [6.226, 1.47, 22.682], [3.397, 8.739, 19.673], [3.332, 0.648, 17.368], [5.979, 4.646, 20.358], [2.388, -0.28, 22.194], [5.11, -0.28, 22.39], [8.891, -0.281, 23.781], [-0.14, -0.28, 22.386], [0.974, 4.972, 22.676], [0.102, 6.035, 16.468], [4.785, 1.469, 24.207], [6.226, 8.47, 22.68], [9.885, -0.434, 20.081], [5.112, 6.719, 22.389], [8.888, 3.219, 23.784], [7.594, 8.472, 24.155], [9.829, 6.743, 20.262], [2.386, 3.22, 22.196], [10.036, 4.97, 24.205], [1.845, 7.054, 16.068], [2.756, 0.93, 15.072], [5.093, 0.595, 15.214], [3.568, 4.452, 16.26], [0.348, 6.355, 18.527], [0.868, 1.537, 16.642], [5.258, 1.291, 17.163], [7.178, 8.863, 14.422], [8.597, 5.205, 19.882], [3.008, 6.622, 18.505], [1.87, 8.528, 17.861], [6.974, 4.858, 18.355], [4.196, 2.683, 16.021], [7.103, 0.986, 14.304], [9.226, 1.689, 17.032], [3.089, 7.673, 14.508], [7.971, 2.939, 14.841], [0.539, 3.189, 18.839], [3.632, 5.449, 14.742], [7.054, 1.229, 16.629], [3.022, 6.831, 12.01], [0.006, 2.766, 12.695], [1.72, 4.716, 16.912], [9.057, 0.175, 15.354], [9.474, 6.913, 14.994]]}, "run_times": ["melt and quench of 2 cells with the learned potential PET-MAD, 64 runs (169 atoms): 2,095 to 5,695 s each on 4 vCPUs (AMD EPYC, Intel Xeon).", "r²SCAN relaxation, 127 runs (169 atoms): 546 to 6,864 s each on 16 vCPUs (AMD EPYC, Intel Xeon).", "HSE06 single point, 4 runs (169 atoms): 672 to 1,962 s each on 16 vCPUs (AMD EPYC, Intel Xeon).", "r²SCAN relaxation, with no result as it passed its time limit: 21,604 s on 16 vCPUs (Intel Xeon)."]}